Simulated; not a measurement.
{"fragment": "Ru(CO)2", "formula": "RuC2O2", "face": "RuAl(110)", "about": "Part of a network of reactions for the thermal atomic layer deposition of RuAl on itself. The slab was cut from the crystal at rev-vdW-DF2's lattice (a = 2.993 Å), and is 6.3 Å thick, with its lowest 50% of atoms held and Al and Ru outermost. In rev-vdW-DF2 its surface energy is 42% above that of the lowest face that was tried, (100), at chemical potentials midway between those of the film's equilibria with its two neighbouring solids. In rev-vdW-DF2's tests of this slab with Cl, CO and an adatom, a finer k-mesh than the energies' moved an energy of adsorption by up to 0.007 eV (0.4%), a wider cell (where the site was the same) by 0.01 eV (0.6%), and more held layers by 0.05 eV (2.7%), where the percentages are of those energies' mean size. The clean slab has no moment in rev-vdW-DF2, but r²SCAN+rVV10 has a magnetic state that is 1 meV an atom lower, which isn't used.", "method": "Plane-wave PAW DFT. rev-vdW-DF2 made the structures and vibrations, from starts that learned potentials proposed, and r²SCAN+rVV10, optB88-vdW and RPBE are single points on those structures. optB88-vdW is close kin to rev-vdW-DF2, so their agreement shows little, and RPBE has no dispersion, so it binds large fragments too weakly. A star marks what is adsorbed. Each fragment is alone in its cell on a clean face, where a film that grows is crowded and rough. Energies are electronic, with no zero-point energy unless they say so. The slab is Al32Ru32, with its lowest 32 atoms held, in a cell of 1.01 nm² by 22.5 Å, with a dipole correction. Its k-mesh is 2×2 shifted for structures and 3×3 for energies, which are extrapolated from a Gaussian smearing of 0.2 eV. Each energy had a search for lower electronic states. rev-vdW-DF2's also tested for a magnet, and the other methods have spin only where it found one. Free molecules and solids were relaxed in rev-vdW-DF2 too, in cells and meshes of their own, and each method has one cutoff for them and the slab. Atoms count as bonded within 1.22 times the sum of their covalent radii plus 0.1 Å, and hollows of different stacking aren't told apart. Wavenumbers are with the slab held still, so by the reduced mass the stretch of a bond to one of its atoms is too low, by up to about half where that atom is much the lighter.", "search": "The learned potential PET-MAD relaxed 112 starts, which were made by docking it at random sites. It then tried 96 changes to the lowest. Another learned potential relaxed 144 more starts. DFT relaxed 5 of the proposed structures.", "known_errors": ["Against 9 binding energies of H, O and small molecules on Ru, Rh and Ir, derived from measurements, the mean absolute error was 0.33 eV (29% of the mean size) in rev-vdW-DF2, 0.49 (43%) in r²SCAN+rVV10, 0.33 (29%) in optB88-vdW and 0.29 (25%) in RPBE. In rev-vdW-DF2, all of them were too strong. RPBE's error is mostly that of NH₃ and two alkanes, which it binds too weakly or not at all. In rev-vdW-DF2, 7 differences between them of over 0.2 eV (0.61 on average) were 25% off, and 100% had the right sign. So rev-vdW-DF2 missed our pass mark (0.2 eV and 25%, with differences under 50% off and 85% right in sign). Trends between faces are barely tested. No measured case had a halogen, a precursor or a large ligand, or was on Mo or a compound.", "In all 26 whole reactions that were checked against tabulated enthalpies (of metal halides, carbonyls and RuO₄), all four methods put the way from the gaseous precursor to the film too far uphill, by a mean 1.6 to 1.9 eV a molecule (47% to 57% of the mean size). Their spread doesn't show this error, and how it's shared among the steps is unknown.", "A random 75 early fragments were searched again, about three times as hard and from another seed. In rev-vdW-DF2 that found a state over 0.1 eV lower (3% of a mean formation energy) in 6 of them, by at most 0.8 eV. The larger ones among them had had about 50 to 65 starts on PET-MAD, where later ones have 112."], "first_starts_that_became_something_else_on_PET-MAD": {"Ru(CO)* + CO*": 1}, "formation_energy_eV": {"reaction": "Ru(solid) + 2 CH4(g) + 2 H2O(g) → Ru(CO)2* + 6 H2(g)", "rev-vdW-DF2": 2.63, "r²SCAN+rVV10": 2.82, "optB88-vdW": 2.55, "RPBE": 3.53, "range": "0.98 eV, 34% of their mean size (0.27 eV without RPBE)", "signs": "agree"}, "in_rev-vdW-DF2": {"bonded": "Ru to 2 Al and 2 Ru; C to 1 Al and 2 Ru (×2); O to 1 Ru", "bonds_to_the_slab_Å": {"Ru1–Al(s)": [2.45, 2.49], "Ru1–Ru(s)": [2.76, 2.76], "C2–Ru(s)": [2.04, 2.41], "C2–Al(s)": [2.32], "O3–Ru(s)": [2.24], "C4–Ru(s)": [1.97, 2.05], "C4–Al(s)": [2.45]}, "own_bonds_Å": {"Ru1–C2": 1.95, "C2–O3": 1.25, "Ru1–C4": 2.41, "Ru1–O5": 2.14, "C4–O5": 1.25}, "bader_charge_e": -1.8, "bader_charges_e": {"Ru1": -0.25, "C2": 0.28, "O3": -1.07, "C4": 0.33, "O5": -1.08}, "work_function_eV": {"clean": 4.91, "with_it": 5.19}, "d_band_centre_of_the_bonded_atoms_when_clean_eV": -0.83, "largest_move_of_a_slab_atom_Å": 0.17, "wavenumbers_cm-1": "115 121 161 180 192 257 271 354 377 384 417 432 537 1425 1436", "poses_and_their_eV_above_it_on_the_structures_mesh": [["Ru to 2 Al and 2 Ru; C to 1 Al and 2 Ru (×2); O to 1 Ru", 0.0], ["Ru to 2 Al and 2 Ru; C to 1 Al and 2 Ru; C to 1 Ru", 0.24], ["Ru to 2 Al and 2 Ru; C to 1 Al and 2 Ru (×2)", 0.3], ["Ru to 2 Al and 2 Ru; C to 1 Ru (×2)", 0.54]], "structure_Å": "Ru1 0.00 0.00 1.83; C2 0.47 -1.88 1.58; O3 0.28 -2.97 2.17; C4 -0.63 2.29 1.40; O5 -0.53 1.93 2.60; Al(s) 1.00 1.19 -0.05; Al(s) -1.03 -1.24 -0.06; Ru(s) -1.73 1.21 0.06; Ru(s) 1.69 -1.29 0.06; Ru(s) -0.02 -3.69 0.08; Ru(s) -0.03 3.63 0.09"}, "run_times": ["a search for a fragment's poses with the learned potential PET-MAD (69 atoms): 390 s on 16 vCPUs (AMD EPYC).", "relaxations with a learned potential, and not DFT (69 atoms): 22 s on one shared H100.", "rev-vdW-DF2 relaxation of a slab, 6 runs (64 to 69 atoms): 22 to 283 s each on 16 vCPUs (AMD EPYC, Intel Xeon).", "rev-vdW-DF2 single point on a slab, with a search for lower electronic states, 3 runs (64 to 69 atoms): 40 to 566 s each on 16 vCPUs (Intel Xeon).", "r²SCAN+rVV10 single point on a slab, with a search for lower electronic states, 2 runs (64 to 69 atoms): 60 to 94 s each on 16 vCPUs (AMD EPYC).", "optB88-vdW single point on a slab, with a search for lower electronic states, 2 runs (64 to 69 atoms): 32 to 61 s each on 16 vCPUs (AMD EPYC, Intel Xeon).", "RPBE single point on a slab, with a search for lower electronic states, 2 runs (64 to 69 atoms): 22 to 46 s each on 16 vCPUs (Intel Xeon).", "rev-vdW-DF2 force constants of an adsorbate by finite differences in the DFT code (69 atoms): 327 s on 16 vCPUs (Intel Xeon)."]}